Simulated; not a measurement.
{"formula": "Al(NO3)(SeO4)·7H2O", "space_group": "P-1", "property": "refractive index and optical absorption", "method": {"name": "r²SCAN+rVV10 by independent particles, moved to HSE06's gap, without excitons, local fields, phonons or spin–orbit coupling", "program": "dft", "known_error": "In our tests on three crystals of molecules or rare-gas atoms the refractive index was 6 to 9% too high, partly because their relaxed cells are denser than the measured ones."}, "notes": ["The nitrate ion also absorbs light near 4.1 eV, by an excitation within the ion, which a band gap leaves out (in water at 303 nm: Holliman et al., 2017, Sci. Rep. 7, 11105).", "The onsets rest on HSE06's gap, which is too narrow in such crystals, and leave out excitons, which lower a real edge and so take back much of that error, or reverse it. In our two tests, that gap lay 0.3 and 0.4 eV above the measured edge of absorption.", "Coordinates of k are in the reciprocal axes of the conventional cell.", "The remaining notes are on the crystal's structure and ground state.", "In a crystal of molecules, the gap in r²SCAN+rVV10 was typically 35 to 45% narrower than by G₀W₀ in our tests."], "values": {"refractive_index_at_long_wavelengths": 1.54, "electronic_permittivity": 2.39, "refractive_index_at_589_nm": 1.56, "refractive_index_at_589_nm_by_polarisation": {"nearly perpendicular to the bc plane": 1.49, "at 18° from c": 1.59, "at 19° from b": 1.59}, "birefringence_at_long_wavelengths": 0.093, "birefringence_at_589_nm": 0.098, "abbe_number": 61, "onset_of_direct_absorption_at_1_per_μm_eV": 6.74, "onset_above_band_gap_eV": 0.83, "onset_of_direct_absorption_at_10_per_μm_eV": 6.79, "direct_absorption_at_589_nm_per_μm": 0, "efficiency_of_an_ideal_solar_cell_0.5_μm_thick_by_direct_absorption_percent": 0.0}, "structure": {"cell": {"a": 5.978, "b": 7.777, "c": 12.106, "alpha": 91.19, "beta": 101.79, "gamma": 96.27}, "sites": [["N", "2i", 0.2009, 0.2538, 0.4568], ["H", "2i", 0.0966, 0.053, 0.1302], ["H", "2i", 0.1331, 0.9838, 0.8196], ["H", "2i", 0.1374, 0.4925, 0.9191], ["H", "2i", 0.1523, 0.3099, 0.9793], ["H", "2i", 0.1705, 0.5029, 0.3515], ["H", "2i", 0.1957, 0.2338, 0.6484], ["H", "2i", 0.2223, 0.0034, 0.356], ["H", "2i", 0.2785, 0.8327, 0.4247], ["H", "2i", 0.2779, 0.3911, 0.7422], ["H", "2i", 0.3094, 0.6519, 0.576], ["H", "2i", 0.3136, 0.4941, 0.2556], ["H", "2i", 0.3207, 0.8441, 0.6147], ["H", "2i", 0.3381, 0.7637, 0.0703], ["H", "2i", 0.464, 0.8929, 0.1779], ["Al", "2i", 0.0895, 0.7549, 0.2181], ["Se", "2i", 0.4547, 0.7457, 0.848], ["O", "2i", 0.01, 0.0382, 0.8457], ["O", "2i", 0.0662, 0.371, 0.9159], ["O", "2i", 0.1709, 0.2001, 0.3561], ["O", "2i", 0.1785, 0.2802, 0.7239], ["O", "2i", 0.1836, 0.5468, 0.2764], ["O", "2i", 0.2068, 0.4125, 0.4789], ["O", "2i", 0.2248, 0.1491, 0.534], ["O", "2i", 0.2528, 0.8805, 0.3476], ["O", "2i", 0.279, 0.1994, 0.0829], ["O", "2i", 0.287, 0.691, 0.9371], ["O", "2i", 0.2958, 0.7667, 0.5484], ["O", "2i", 0.3498, 0.7913, 0.1518], ["O", "2i", 0.365, 0.9146, 0.7784], ["O", "2i", 0.4429, 0.5808, 0.7586]], "relaxed_in": "r²SCAN+rVV10", "starting_structure": "a calculated one from the Materials Project"}, "ground_state": {"method": "r²SCAN+rVV10", "program": "dft", "energy_above_hull_meV_per_atom": 0, "magnetic_order": "none"}, "notes_on_the_results": {"notes": ["Every transition is moved up by 1.52 eV, which makes the least direct gap 5.93 eV, as in HSE06. The band gap in HSE06 is 5.90 eV, and without phonons nothing is absorbed between the two.", "The transition across r²SCAN+rVV10's least direct gap, at a point near k = (0.1, −0.07, 0.26), is forbidden or nearly so: its Kane energy 2|p|²/m is under 0.01 eV. The first transition at that point whose mean Kane energy is 1 eV or more lies 0.98 eV higher.", "Direct absorption that is under 1 per μm, but can still matter in a thick piece, begins at the least direct gap of 5.93 eV.", "Some polarisation reaches 1 per μm at 6.73 eV, and at 6.90 eV all of them do, a spread of 0.17 eV. The first polarisation lies at 36° from b and the last at 3° from a, 89° apart.", "Up to 13 eV, the mean ε₂, smoothed by 0.1 eV, has peaks of 1.9 at 7.2 eV, 1.7 at 8.5 eV, 2.3 at 10.5 eV and 1.8 at 11.9 eV."]}, "run_times": {"this_property": ["HSE06 single point with band energies (62 atoms, 12 k-points, bands at 5 k-points): 81 s on 16 vCPUs (Intel Xeon).", "r²SCAN+rVV10 single point with independent-particle optics (62 atoms, 30 k-points, 262 bands, k·p interpolation between the k-points): 78 s on 16 vCPUs (Intel Xeon).", "r²SCAN+rVV10 single point with independent-particle optics (62 atoms, 30 k-points, 1 k-point for the optics, 90 empty bands): 44 s on 16 vCPUs (Intel Xeon).", "Together these used 54 vCPU-minutes."]}}